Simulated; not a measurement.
{"property": "capture of carriers at a defect's level", "host": "wurtzite ZnO", "formula": "ZnO", "space_group": "P6_3mc", "defect": "an interstitial N", "symbol": "N_i", "level": "(+1/0)", "series": ["Capture at the levels of N_i in wurtzite ZnO", "Capture at the (+1/0) level of N_i in wurtzite ZnO, alone and with a neighbouring defect", "Capture at the (+1/0) level of interstitials in wurtzite ZnO", "Capture at the (+1/0) level of interstitial N, in several hosts"], "method": "Every value is calculated by DFT, and not measured, in our plane-wave PAW DFT code. Each is under its method's name: the screened hybrid HSE06; DD-r²SCAN, which is r²SCAN with a share of 1/ε∞ = 0.229 of unscreened exact exchange; the middle-range hybrid HISS; or plain r²SCAN, whose gap is too narrow. The cell has 140 sites, on r²SCAN's lattice, with one mean-value k-point and smooth cutoffs centred on 510 eV (HSE06 and HISS) and 540 eV (DD-r²SCAN and r²SCAN). Each charge's start came from a search of many sites, shapes and spins in r²SCAN and HSE06. HSE06 relaxed those starts. To find two states that a downhill path joins, one charge's structure is then given the other charge and relaxed. Each method relaxed both states at those spins, and followed each along the line through the minima, with closed shells kept unpolarised. Lower electronic states were searched for at both minima's structures, and not at the other points. The points take a looser SCF tolerance than the default, which moved a test's energy by under 0.2 meV. Where the carrier leaves its orbital on the defect, the difference of the two curves is extended as a straight line. Levels have Kumagai and Oba's correction (Phys. Rev. B 89, 195205), and count from that method's own band edges. The ions beyond the cell are added, as a second vibration that a point charge displaces, to the relaxation energies, Huang–Rhys factors, light, barriers and cross-sections. Cross-sections follow Alkauskas, Yan and Van de Walle (Phys. Rev. B 90, 075202), on each method's anharmonic curves. All take HSE06's electron–phonon coupling with the bands within 26 meV of the edge, uncorrected for the cell's charge, and a point charge's Sommerfeld factor at HSE06's harmonic mean mass. That analysis is by our own code. There is no spin–orbit coupling, dispersion term, vibrational entropy or narrowing of the gap by vibrations.", "lab_check": {"result": "This kind missed most of the marks that were set before it was compared with measurements. Only its levels passed. The figures are HSE06's, mostly for Si, Ge and GaN, and no gate oxide or silicon nitride was checked.", "levels": "Passed in HSE06 and DD-r²SCAN, and missed in the other two. 55 of 57 were found, and missed by 0.13 eV on average (10% of the gap), and by up to 0.67. DD-r²SCAN's missed by 0.13, HISS's by 0.18 and r²SCAN's by 0.28. Differences within a host missed by 0.14 eV, which is 90% of their mean size, though those over 0.2 eV had the right sign in 93% of pairs. The only three in oxides (Ga₂O₃ and ZnO) were all about 0.4 eV too shallow (34 to 71% of their depth). HSE06's gaps of GaN and AlN are 8% too narrow, and the other hybrids' 5 to 16% too wide. Oxides' gaps may be further off.", "relaxation_energies": "Missed. 20 were too large by 0.17 eV on average (53% of the measured mean), as an offset and not a factor, and the other hybrids' were larger still. In GaN about 0.07 eV of that comes from how the measured ones are defined. Changes within a host were good to 28%, and those over 0.1 eV had the right sign in 96% of pairs. Ten phonon energies were 37% too low, largely as they leave out the ions beyond the cell.", "light": "Missed. All 16 energies were too low, by 0.45 eV on average (17%; DD-r²SCAN's missed by 12% and HISS's by 11%) and by up to 1.3 in ZnO, though changes over 0.2 eV within a host all had the right sign. Ten widths in GaN were within 11% on average, but their order was unreliable.", "cross_sections": "Missed badly. 30 of 44 got a value. The 16 that release under three times their relaxation energy were off by a median factor of 10, and by up to 10⁵. The other 14 were off by a median factor of about 6,000, and by up to 10¹⁰ or more, nearly all too low, as were all 7 at attractive centres.", "barriers": "Missed. The cross-sections' own had a value for only 11, which missed by 0.02 eV on average, or as much as their size. Of the 16 classical barriers on the curves, 8 were under 0.1 eV, and the rest were 0.12 to 2.3 eV. So a high barrier or a small cross-section here doesn't show that the real capture is slow."}, "known_error": "A random sample, of 69 levels of 25 defects, was repeated in HSE06 in a cell about twice as large, at one k-point. In gaps over 2 eV the levels moved by 0.3% of the gap on average, the relaxation energies by 1.5% of their mean and the barriers by 5% of theirs. In narrower gaps those were 1.3%, 7% and 27%, the last mostly in a few cases. Cross-sections typically moved under twofold, but at worst by over 10⁵ (in Ge). By the later, fuller set of those repeats, about one in nine distances between the minima, and one in seven Huang–Rhys factors, moved by 10% or more. Searching 26 crossings in all coordinates changed their barriers by about 20% of their mean, and lowered 5 by over 0.1 eV. In a small cell, VASP's HSE06 repeated 172 sums of the two relaxation energies to 0.3% of their mean in the wider gaps, and to 0.5% in the narrower. In one more it ended in another electronic state, and was 55% higher. A barrier that rests on an extended curve is rough. Searching 47 defects again, with three times the random moves, found a state that was over 0.1 eV lower at 5 of their 154 stable charges (3%), all in oxides.", "definitions": "Q is the mass-weighted distance along the straight line from the higher charge's minimum (x = 0) to the lower's (x = 1). A charge's relaxation energy is its energy at the other's structure above its own minimum. Its phonon energy is from the cell's curvature along Q about that minimum, and its Huang–Rhys factor counts the phonons in its relaxation. A barrier on the curves is the least classical energy at which the two states meet, with the carrier at its band's edge. Tunnelling or a crossing off the line can make a real activation energy far lower, and a repulsive centre's field adds to it. Marcus's is (released − λ)²/4λ, for the mean relaxation energy λ, where the two are within twofold. A capture is inverted if it releases more than the final charge's relaxation energy. Light's energies are vertical ones, between the level and that band's edge. They're given where they lie in the gap and both charges keep the carrier on the defect, and don't show that it glows. A width is at half height, for a Gaussian. It takes one vibration along the line for all those in the cell, and so is narrower than they would give wherever soft and stiff ones both take part. A cross-section is for direct capture by many phonons alone, into one final structure, and is the coefficient over √(3kT/m), with the density-of-states mass. It leaves out capture through excited or hydrogen-like states, other vibrations, Auger capture and light, so a real one can be far larger. The carrier is taken to be in its band, though many oxides trap holes by themselves. A host's atom between the sites, with an empty site beside it, has sometimes just swung aside by about 1 Å, with its bonds whole. A small v is a vacancy.", "band_gap_eV": {"HSE06": 2.54, "DD-r²SCAN": 3.35, "HISS": 3.46, "r²SCAN": 1.26}, "level_above_valence_band_eV": {"HSE06": 2.01, "DD-r²SCAN": 2.46, "HISS": 2.45, "r²SCAN": 1.14}, "distance_between_the_minima_u½Å": {"HSE06": 2.59, "DD-r²SCAN": 2.6, "HISS": 2.61, "r²SCAN": 2.44}, "longest_move_of_an_atom_Å": {"HSE06": 0.15, "DD-r²SCAN": 0.15, "HISS": 0.16, "r²SCAN": 0.14}, "part_of_each_relaxation_energy_from_ions_beyond_the_cell_eV": 0.21, "states": [{"charge": 1, "net_spin_μB": 2, "structure_in_HSE06": "One N lies 0.55 Å from a 4-fold site of O, with 1 O at 1.24 Å and 2 Zn at 2.08 Å. Of the host's other atoms, these have drawn apart: Zn–O from 1.97 to 2.81 Å and O–Zn from 1.97 to 2.81 Å.", "relaxation_energy_eV": {"HSE06": 1.11, "DD-r²SCAN": 1.17, "HISS": 1.25, "r²SCAN": 0.89}, "phonon_energy_meV": {"HSE06": 34, "DD-r²SCAN": 35, "HISS": 36, "r²SCAN": 32}, "Huang_Rhys_factor": {"HSE06": 29.0, "DD-r²SCAN": 30.0, "HISS": 32.0, "r²SCAN": 24.0}}, {"charge": 0, "net_spin_μB": 1, "structure_in_HSE06": "One N lies 0.55 Å from a 4-fold site of O, with 1 O at 1.35 Å and 2 Zn at 1.93 Å. Of the host's other atoms, these have drawn apart: Zn–O from 1.97 to 2.75 Å and O–Zn from 1.97 to 2.75 Å.", "relaxation_is_a_rough_one_from_an_extended_curve_in": "HSE06, DD-r²SCAN and r²SCAN", "relaxation_energy_eV": {"HSE06": 1.22, "DD-r²SCAN": 1.3, "HISS": 1.38, "r²SCAN": 0.94}, "phonon_energy_meV": {"HSE06": 37, "DD-r²SCAN": 38, "HISS": 39, "r²SCAN": 35}, "Huang_Rhys_factor": {"HSE06": 30.0, "DD-r²SCAN": 32.0, "HISS": 33.0, "r²SCAN": 24.0}}], "electron_capture": {"reaction": "N_i(+1) + e⁻ → N_i(0)", "centre": "attractive", "energy_released_eV": {"HSE06": 0.54, "DD-r²SCAN": 0.88, "HISS": 1.01, "r²SCAN": 0.12}, "barrier_rests_on_an_extended_curve_in": "DD-r²SCAN and r²SCAN", "barrier_on_the_curves_eV": {"HSE06": 0.09, "DD-r²SCAN": 0.03, "HISS": 0.02}, "Marcus's_barrier_eV": {"HSE06": 0.08, "DD-r²SCAN": 0.02, "HISS": 0.02, "r²SCAN": 0.17}, "absorbed_light_that_frees_the_carrier_eV": {"HSE06": 1.64, "DD-r²SCAN": 2.06, "HISS": 2.26, "r²SCAN": 1.01}, "doubts_on_the_cross_section": "The coupling along the line is very weak, as it is where symmetry forbids it, so other vibrations, or a band just past the edge, may carry the capture. An attractive centre often captures much faster through its hydrogen-like states.", "direct_multiphonon_cross_section_at_300_K_cm²": {"HSE06": 2.4e-18, "DD-r²SCAN": 2.8e-17, "HISS": 3.8e-17, "r²SCAN": 5.8e-20}, "its_range_among_the_hybrids_in_decades": 1.2, "in_HSE06": {"coupling_eV_per_u½Å": 0.0014, "coupling_taken_at": "N_i(0)", "Sommerfeld_factor_at_300_K": 8.9, "coefficient_at_300_K_cm³_per_s": 5.7e-11, "cross_section_cm²": {"150 K": 1.2e-18, "450 K": 3.4e-18}, "its_activation_energy_near_300_K_eV": 0.03}}, "hole_capture": {"reaction": "N_i(0) + h⁺ → N_i(+1)", "centre": "neutral", "energy_released_eV": {"HSE06": 2.01, "DD-r²SCAN": 2.46, "HISS": 2.45, "r²SCAN": 1.14}, "barrier_rests_on_an_extended_curve_in": "r²SCAN", "barrier_on_the_curves_eV": {"r²SCAN": 0.02}, "Marcus's_barrier_eV": {"HSE06": 0.15, "DD-r²SCAN": 0.31, "HISS": 0.25, "r²SCAN": 0.01}, "emitted_light_eV": {"HSE06": 0.9, "DD-r²SCAN": 1.29, "HISS": 1.2, "r²SCAN": 0.25}, "its_width_at_0_K_eV": {"HSE06": 0.48, "DD-r²SCAN": 0.49, "HISS": 0.52}, "doubts_on_the_cross_section": "In r²SCAN the curves cross close to the minimum at which the coupling was taken, where a coupling that is linear in the move vanishes, so the cross-section may be off tenfold or more, mostly by being too small.", "direct_multiphonon_cross_section_at_300_K_cm²": {"HSE06": 2.9e-18, "DD-r²SCAN": 2.1e-20, "HISS": 1.7e-19, "r²SCAN": 1.6e-16}, "its_range_among_the_hybrids_in_decades": 2.1, "in_HSE06": {"coupling_eV_per_u½Å": 0.027, "coupling_taken_at": "N_i(0)", "Sommerfeld_factor_at_300_K": 1.0, "coefficient_at_300_K_cm³_per_s": 2.6e-11, "cross_section_cm²": {"150 K": 9.5e-19, "450 K": 8.3e-18}, "its_activation_energy_near_300_K_eV": 0.06}}, "agreement_between_methods": {"the_level_lies": {"in the gap's upper half": "HSE06, DD-r²SCAN, HISS and r²SCAN"}, "the_lower_barrier_on_the_curves_is": {"the electron's": "HSE06, DD-r²SCAN and HISS", "the hole's": "r²SCAN"}, "the_electron's_capture_is": {"not inverted": "HSE06, DD-r²SCAN, HISS and r²SCAN"}, "the_hole's_capture_is": {"inverted": "HSE06, DD-r²SCAN, HISS and r²SCAN"}, "range_of_λ_among_the_hybrids_as_percent_of_its_mean": 12}, "atoms_in_HSE06": {"orbital_that_takes_the_carrier": "By Löwdin's projections at x = 0.5 and one k-point, which can make like atoms differ, it has 45% on N1 (mostly p) and 31% on O1 (mostly p), and 1% on the half of the atoms that is furthest from the defect.", "bonds_and_near_distances_that_change_most_Å_from_+1_to_0": ["Zn4–O1 2.136 → 1.960", "Zn3–O1 2.108 → 1.961", "Zn2–N1 2.076 → 1.933", "Zn1–N1 2.076 → 1.933", "O1–N1 1.237 → 1.345", "Zn2–O2 1.930 → 1.985"], "columns": "atom | place at x = 0, in Å from the defect's middle | move to x = 1, in Å | moments at x = 0 and 1, in μB | Bader charges likewise", "nearest_atoms": ["N1 | 0.00 0.00 0.00 | 0.00 -0.02 0.03 | 1.03 0.64 | -0.14 -0.49", "O1 | 0.00 -1.01 -0.72 | 0.00 -0.09 -0.07 | 0.60 0.19 | -0.65 -0.84", "Zn1 | 1.90 0.69 0.48 | -0.12 -0.08 -0.04 | 0.08 0.03 | 1.29 1.26", "Zn2 | -1.90 0.69 0.48 | 0.12 -0.08 -0.05 | 0.08 0.03 | 1.29 1.26", "Zn3 | 0.00 -2.77 0.43 | 0.00 0.10 -0.05 | 0.03 0.02 | 1.31 1.32", "Zn4 | 0.00 -0.53 -2.80 | 0.00 -0.02 0.13 | 0.03 0.02 | 1.32 1.33", "O2 | -1.65 0.50 2.39 | -0.02 0.01 0.03 | 0.02 0.01 | -1.30 -1.31"]}, "curves_in_HSE06": {"columns": "x | Q in u½Å | the cell's energy in eV above its own minimum, of N_i(+1) | of N_i(0). Brackets mark a point that the curve leaves out, as one charge's electrons are changing their state there or before it, and a dash one that wasn't obtained.", "points": ["-1.58 | -4.10 | 2.601 | –", "-1.18 | -3.06 | 1.414 | –", "-0.79 | -2.04 | 0.611 | –", "-0.39 | -1.01 | 0.146 | (1.144)", "0.00 | 0.00 | 0.000 | (0.922)", "0.25 | 0.65 | 0.058 | 0.581", "0.50 | 1.30 | 0.229 | 0.263", "0.75 | 1.95 | 0.510 | 0.067", "1.00 | 2.59 | 0.898 | 0.000", "1.36 | 3.54 | 1.646 | 0.147", "1.73 | 4.49 | 2.609 | 0.611", "2.10 | 5.44 | (3.569) | 1.413", "2.47 | 6.40 | – | 2.616"]}, "host_crystal": {"primitive_cell_Å": ["3.2354 0.0000 0.0000", "-1.6177 2.8020 0.0000", "0.0000 0.0000 5.2115"], "supercell_matrix": [[2, 4, -1], [1, -3, -1], [-4, -3, -1]], "nearest_image_Å": 12.4, "means_over_directions_in_r²SCAN": {"optical_permittivity": 4.36, "static_permittivity": 9.08, "mean_longitudinal_optical_phonon_meV": 70}, "masses_of_one_band_and_valley_in_HSE06": {"electron": {"density_of_states": 0.25, "harmonic_mean": 0.25}, "hole": {"density_of_states": 1.7, "harmonic_mean": 0.7}}}, "run_times": ["HSE06 relaxation and search for lower electronic states in our DFT code, 3 runs (141 atoms): 19 to 27 s each on one H200.", "HSE06 in our DFT code: both charges' relaxations, the points of both curves, and the searches for lower electronic states (141 atoms): 154 s on one H200.", "HSE06 relaxation of the perfect supercell, and band edges in the primitive cell, in our DFT code (140 atoms): 13 s on one H200.", "HSE06 electron–phonon couplings with the band edges in our DFT code (141 atoms): 113 s on one H200.", "DD-r²SCAN in our DFT code: both charges' relaxations, the points of both curves, and the searches for lower electronic states (141 atoms): 221 s on one H200.", "DD-r²SCAN relaxation of the perfect supercell, and band edges in the primitive cell, in our DFT code (140 atoms): 17 s on one H200.", "HISS in our DFT code: both charges' relaxations, the points of both curves, and the searches for lower electronic states (141 atoms): 189 s on one H200.", "HISS relaxation of the perfect supercell, and band edges in the primitive cell, in our DFT code (140 atoms): 26 s on one H200.", "r²SCAN in our DFT code: both charges' relaxations, the points of both curves, and the searches for lower electronic states (141 atoms): 531 s on 32 vCPUs (AMD EPYC).", "r²SCAN relaxation of the perfect supercell, and band edges in the primitive cell, in our DFT code (140 atoms): 12 s on 32 vCPUs (AMD EPYC)."]}